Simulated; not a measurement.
{"formula": "TlCl", "space_group": "Pm-3m", "property": "the elastic constants, and the bulk, shear and Young's moduli", "method": {"name": "small strains, starting from the crystal as relaxed in BEEF-vdW", "program": "VASP 6.6.1", "run_in": "BEEF-vdW", "as_run": ["VASP strained the relaxed crystal, in BEEF-vdW."], "in_general": "The cell is strained slightly along each independent direction, its atoms are relaxed, and the elastic constants are read from the stresses, in the ground state's own method and magnetic order. The moduli are Hill's means for a dense polycrystal at 0 K. They say how a perfect crystal gives at first, and nothing of when it yields or breaks. Our DFT code, VASP or ABINIT gives the forces and stresses, and our own scripts fit the constants to them. Outside our DFT code they also relax the atoms, and they correct VASP's stress for its cutoff."}, "notes": ["VASP strained the relaxed crystal, in BEEF-vdW."], "structure": {"cell": {"a": 3.961}, "sites": [["Tl", "1a", 0, 0, 0], ["Cl", "1b", 0.5, 0.5, 0.5]], "relaxed_in": "BEEF-vdW", "starting_structure": "a measured one from the Crystallography Open Database"}, "values": {"bulk_modulus_in_GPa": 17, "shear_modulus_in_GPa": 7, "Young's_modulus_in_GPa": 19}, "notes_on_the_results": {"notes": ["Elastic constants in GPa (atoms relaxed under strains of about 1%): C₁₁ = 34.8, C₁₂ = 7.5, C₄₄ = 4.6.", "A polycrystal, by Hill's mean: bulk modulus 16.6 GPa, shear modulus 7.3 GPa, Young's modulus 19.0 GPa, Poisson's ratio 0.31."]}, "run_times": {"this_calculation": ["The learned potential PET-OMat, finite-difference Hessian to precondition DFT's relaxation, 2 runs (2 atoms): 1 s each on 4 vCPUs (AMD EPYC).", "VASP, BEEF-vdW relaxation in a fixed cell for the elastic constants, 2 runs (2 atoms, 250 k-points, 1 step): 16 to 18 s each on 16 vCPUs.", "Together these used 9.2 vCPU-minutes."]}}